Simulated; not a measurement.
{"formula": "NbSeS", "space_group": "R3m", "property": "a calculation that gave no result", "of": {"calculation": "a fit to the energies of spin orders", "settings": {"transition": "Néel"}}, "method": {"name": "a fit to the energies of spin orders, for the crystal as relaxed in r²SCAN+rVV10", "program": "The DFT code for the ground state"}, "notes": ["The remaining notes are on the crystal's structure and ground state.", "r²SCAN+rVV10 can choose the wrong magnetic order, or give one to a crystal that really has none."], "caution": "The crystal's structure or ground state is in some doubt; see the notes after the results.", "structure": {"cell": {"a": 3.404, "c": 18.809}, "sites": [["Nb", "3a", 0, 0, 0], ["Se", "3a", 0, 0, 0.4247], ["S", "3a", 0, 0, 0.2534]], "relaxed_in": "r²SCAN+rVV10", "starting_structure": "a calculated one from the Open Quantum Materials Database"}, "ground_state": {"method": "r²SCAN+rVV10", "program": "dft", "energy_above_hull_meV_per_atom": 9, "magnetic_order": "antiferromagnetic"}, "notes_on_the_results": {"notes": ["Like atoms have unlike moments in this crystal, so its orders don't differ by their spins' directions alone.", "The remaining notes are on the crystal's structure and ground state.", "In its magnetic order, a distortion shifts atoms by up to 0.01 Å, which is averaged out in the structure that is given.", "Calculated moments can open a gap as narrow as this crystal's in one that is really a metal, as r²SCAN's do in TaSe₂, though a real gap may also be wider."]}}